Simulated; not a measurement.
{"what": "The passage of one Sr atom through monolayer 1H-MoS₂ with a 21.8° tilt boundary of pentagons and heptagons, with Mo–Mo bonds.", "series": ["Metals through monolayer 1H-MoS₂ with a 21.8° tilt boundary of pentagons and heptagons, with Mo–Mo bonds (the metal changes)", "Sr through openings in monolayer 1H-MoS₂ (the opening changes)"], "method": "Plane-wave PAW DFT in our DFT code, with a smooth cutoff about 450 eV, Gaussian smearing of 0.01 eV, a dipole correction and a search for lower electronic states at each minimum and top. Structures, and every value that names no other method, are from r²SCAN+rVV10 on Γ alone, at its own lattice constant. The values of HSE06+rVV10, rev-vdW-DF2, RPBE are single points at those structures, and not their own minima or saddles. HSE06's rVV10 has our DFT code's own fitted damping. RPBE has no dispersion. Each value under energies includes the change that r²SCAN+rVV10 gave on a Γ-centred 3×3 k-mesh. The periodic cell is neutral, with one guest, and the sheet free-standing, with no substrate, metal film or field. Energies are static, with no zero-point or thermal terms, and with collinear spin and no spin–orbit coupling.", "search": "The learned potential PET-MAD-S 1.6 proposed the structures: it dropped the atom on up to ten spots of each face (or of one, where they're alike) and put it at 16 random places in the sheet, all within 2.6 Å of the defect's middle, and relaxed 7 ways through, of which 2 had their minima relaxed in DFT. The minima and tops given here were then relaxed in r²SCAN+rVV10, with every atom free and the cell fixed, the tops by a climbing elastic band. The atom was also dropped into the widest channel in r²SCAN+rVV10 itself. The path is the lowest over all those hops, which may be joined through copies by symmetry. Hops that looked far lower than the highest weren't climbed. No path was tried on which the atom stays behind in place of one of the sheet's, so a lower route may exist.", "lab_check": "The barriers are unchecked, as we found no measured one for a metal's passage through a known opening. Against related measurements, mostly on supported sheets or bulk crystals, r²SCAN+rVV10 missed two of our marks. Taking a top under the free atom's energy plus 0.3 eV as passable, it gave 4 of 5 reported outcomes (3 of them inferred with DFT's help), but not the only one that was blocked, Au at bilayer silica. For K on graphene it gave a binding 46% (0.46 eV) stronger, and a height just over 7% lower, than those on graphite, against marks of 25% and 7%. It met our marks on 6 bond lengths in graphene's holes (1.2% off on average; 4 are EXAFS fits of N-doped carbon powders) and on adatoms' sites and magnetism (5 of 6 right, but not Co's site).", "known_errors": "The search can miss a lower path or minimum. A second one, with other random starts and twice the effort, moved 5 of 58 random cases' barriers by over 0.1 eV: one down by 0.4 eV (53%), and four up by 8 to 14%. Another learned potential led DFT to a barrier over 0.1 eV lower in 2 of 27 (by 4 to 5%), and to such a deeper minimum in 1 of 28 (by 7% of its binding). Cells about twice as large moved 10 barriers by 0.05 eV on average (1.5% of their mean, but 45% of the smallest), and their binding energies by up to 7%, though the cases that depend most on the k-mesh weren't among them. In 4 cases VASP, on the same structures, differed by up to 0.02 eV in the barrier (at most 8%) and up to 0.13 eV in the binding energy (29% of that one).", "definitions": "A minimum counts if the guest has pulled none of the sheet's atoms from its place and lies within 3.4 Å of the defect's axis, or else only where no other was found. A landing is the lowest such one that an atom dropped from that side relaxed into, which can lie within the sheet, or at which the proposed paths stopped at over 2.1 Å from the middle on that side, if the way from there has the same top. A barrier is the path's top over that landing, so it leaves out the energy to get away again afterwards. The binding energy is the free atom's and the empty sheet's, less that of the deepest minimum that counts, which needn't lie on the path. A height is over the sheet's middle plane, as that lies about the atom. The solid metal is fcc Sr.", "empty_sheet": {"cell": "Mo40S80", "unstrained_lattice_constant_A": 3.172, "faces_are_alike": true, "widest_straight_channel_radius_to_the_nuclei_A": 2.07, "cell_moment_muB": {"r²SCAN+rVV10": 0.0, "HSE06+rVV10": 0.0, "rev-vdW-DF2": 0.0, "RPBE": 0.0}, "highest_filled_and_lowest_empty_level_from_the_upper_vacuum_eV": {"r²SCAN+rVV10": [-5.43, -5.31], "HSE06+rVV10": [-5.77, -5.17]}, "about": "The cell holds two opposed boundaries, 10.5 Å apart, and its sides were relaxed before the guest came. The second has the other element's like bonds, and the levels can be its."}, "free_atom_moment_muB": {"r²SCAN+rVV10": 0.0, "HSE06+rVV10": 0.0, "rev-vdW-DF2": 0.0, "RPBE": 0.0}, "outcome": "In r²SCAN+rVV10 the cell's moment is 0 μB at the upper landing and 2 at the top, so the barrier assumes that the spin changes freely on the way.", "energies": {"barrier_from_above_eV": {"r²SCAN+rVV10": 7.17, "HSE06+rVV10": 6.91, "rev-vdW-DF2": 6.69, "RPBE": 7.14}, "binding_energy_eV": {"r²SCAN+rVV10": 5.04, "HSE06+rVV10": 5.14, "rev-vdW-DF2": 4.28, "RPBE": 3.67}, "top_over_the_free_atom_eV": {"r²SCAN+rVV10": 2.13, "HSE06+rVV10": 1.77, "rev-vdW-DF2": 2.41, "RPBE": 3.47}, "deepest_minimum_over_the_solid_metal_eV": {"r²SCAN+rVV10": -3.06}, "top_over_the_solid_metal_eV": {"r²SCAN+rVV10": 4.11}, "deepest_minimum_over_an_adatom_on_the_perfect_sheet_eV": {"r²SCAN+rVV10": -3.28, "HSE06+rVV10": -3.57, "rev-vdW-DF2": -2.98, "RPBE": -2.97}, "top_over_an_adatom_on_the_perfect_sheet_eV": {"r²SCAN+rVV10": 3.89, "HSE06+rVV10": 3.35, "rev-vdW-DF2": 3.71, "RPBE": 4.17}}, "agreement": {"barrier_from_above": "The 4 functionals span 0.48 eV (7% of r²SCAN+rVV10's value), and agree on the sign.", "binding_energy": "The 4 functionals span 1.47 eV (29% of r²SCAN+rVV10's value), and agree on the sign.", "top_over_the_free_atom": "The 4 functionals span 1.70 eV (80% of r²SCAN+rVV10's value), and agree on the sign."}, "rates": {"about": "log₁₀ of the passages a second of an atom at the upper landing, by Arrhenius's law with an assumed, and not calculated, attempt frequency of 10¹³ per second. It leaves out getting away on the far side, and the atom's leaving by easier ways.", "at_100_C": {"r²SCAN+rVV10": -83.8, "HSE06+rVV10": -80.3, "rev-vdW-DF2": -77.4, "RPBE": -83.4, "spread_in_decades": 6.5}, "at_400_C": {"r²SCAN+rVV10": -40.7, "HSE06+rVV10": -38.7, "rev-vdW-DF2": -37.1, "RPBE": -40.5, "spread_in_decades": 3.6}}, "landing_from_above": {"height_A": 2.98, "nearest_neighbours_A": {"S": [2.83, 2.83, 3.17], "Mo": [3.33, 3.33]}, "guest_hirshfeld_moment_muB": 0.0, "guest_bader_charge_e": 1.56, "largest_move_of_a_sheet_atom_A": 0.11, "cell_moment_muB": {"r²SCAN+rVV10": 0.0, "HSE06+rVV10": 0.0, "rev-vdW-DF2": 0.0, "RPBE": 0.0}, "highest_filled_and_lowest_empty_level_from_the_upper_vacuum_eV": {"r²SCAN+rVV10": [-4.86, -4.63], "HSE06+rVV10": [-5.2, -4.5]}}, "top_of_the_path": {"height_A": 0.02, "nearest_neighbours_A": {"Mo": [2.46, 2.46, 2.69, 2.69], "S": [2.7, 2.71, 2.82, 2.82, 2.83, 2.83]}, "guest_hirshfeld_moment_muB": 0.03, "guest_bader_charge_e": 0.98, "largest_move_of_a_sheet_atom_A": 0.41, "cell_moment_muB": {"r²SCAN+rVV10": 2.0, "HSE06+rVV10": 2.0, "rev-vdW-DF2": 1.75, "RPBE": 1.94}, "about_the_moments": "On the finer k-mesh r²SCAN+rVV10 gives the cell 0.0 μB, so these moments, and the splitting of any levels, come partly from the coarser one.", "highest_filled_and_lowest_empty_level_from_the_upper_vacuum_eV": {"r²SCAN+rVV10": [-5.52, -5.32], "HSE06+rVV10": [-5.82, -5.23]}, "energy_of_bending_the_sheet_alone_eV": 3.25}, "path": {"about": "From above to below, in r²SCAN+rVV10, without the finer mesh. Energies count from the landing from above, and the images' include the smearing's entropy.", "steps": [{"minimum_eV": 0.0, "height_A": 2.98, "nearest_neighbours_A": {"S": [2.83, 2.83, 3.17], "Mo": [3.33, 3.33]}}, {"hop": "climbed", "top_eV": 7.17, "images_height_A": [2.98, 2.57, 1.71, 0.59, 0.02, -0.63, -1.65, -2.64, -2.98], "images_eV": [0.0, 0.73, 4.34, 7.15, 7.17, 7.14, 4.62, 0.55, 0.0], "images_cell_moment_muB": [0.0, 0.0, 0.0, 0.0, 0.0, 0.0, 0.0, 0.0, 0.0]}, {"minimum_eV": 0.0, "height_A": -2.98, "nearest_neighbours_A": {"S": [2.83, 2.83, 3.17], "Mo": [3.33, 3.33]}}], "crosses_this_far_from_the_axis_A": 0.2, "higher_paths_tops_eV": [7.61]}, "structures": {"about": "Cartesian positions in Å, from r²SCAN+rVV10, of the guest and of 24 of the sheet's atoms about its way.", "cell": [[16.932, 0.0, 0.0], [0.0, 20.971, 0.0], [0.0, 0.0, 17.0]], "empty": ["Mo 1.95 1.17 0.00", "S 0.56 2.29 1.57", "S 0.56 2.29 -1.57", "S -2.35 -3.32 1.53", "S -2.35 -3.32 -1.53", "S -4.81 -1.44 -1.61", "Mo -1.20 -1.83 0.00", "S -4.81 1.44 -1.61", "Mo -1.20 1.83 0.00", "S -2.35 3.32 1.53", "S -2.35 3.32 -1.53", "Mo -3.78 0.00 0.00", "S -1.87 0.00 1.51", "S -1.87 0.00 -1.51", "Mo 1.17 4.10 0.00", "S 3.65 1.44 1.61", "S 3.65 1.44 -1.61", "Mo 1.17 -4.10 0.00", "Mo 1.95 -1.17 0.00", "S 0.56 -2.29 1.58", "S 0.56 -2.29 -1.57", "S 3.65 -1.44 1.61", "S 3.65 -1.44 -1.61", "Mo 4.69 0.00 0.00"], "landing_from_above": ["Sr 1.05 0.00 2.98", "Mo 1.88 1.19 -0.02", "S 0.54 2.40 1.57", "S 0.53 2.34 -1.59", "S -2.37 -3.38 1.55", "S -2.38 -3.35 -1.53", "S -4.80 -1.43 -1.56", "Mo -1.21 -1.91 0.01", "S -4.80 1.43 -1.56", "Mo -1.21 1.91 0.01", "S -2.37 3.38 1.55", "S -2.38 3.35 -1.53", "Mo -3.75 0.00 0.06", "S -1.77 0.00 1.54", "S -1.83 0.00 -1.44", "Mo 1.18 4.14 -0.01", "S 3.59 1.45 1.63", "S 3.63 1.44 -1.59", "Mo 1.18 -4.14 -0.01", "Mo 1.88 -1.19 -0.02", "S 0.54 -2.40 1.57", "S 0.53 -2.34 -1.59", "S 3.59 -1.45 1.63", "S 3.63 -1.44 -1.59", "Mo 4.65 0.00 0.04"], "top_of_the_path": ["Sr 0.16 0.00 0.02", "Mo 2.26 1.28 0.00", "S 0.52 2.36 1.53", "S 0.52 2.35 -1.52", "S -2.50 -3.48 1.62", "S -2.49 -3.48 -1.62", "S -4.89 -1.47 -1.61", "Mo -1.51 -2.10 0.01", "S -4.89 1.47 -1.61", "Mo -1.51 2.10 0.01", "S -2.50 3.48 1.62", "S -2.49 3.48 -1.62", "Mo -3.90 0.00 0.00", "S -2.07 0.00 1.55", "S -2.06 0.00 -1.53", "Mo 1.17 4.14 0.00", "S 3.84 1.46 1.67", "S 3.84 1.46 -1.67", "Mo 1.17 -4.14 0.00", "Mo 2.26 -1.28 0.00", "S 0.52 -2.36 1.53", "S 0.52 -2.35 -1.52", "S 3.84 -1.46 1.67", "S 3.84 -1.46 -1.67", "Mo 4.83 0.00 0.00"]}, "run_times": ["relaxation with r²SCAN+rVV10 in our DFT code (3 atoms): 6 s on 8 vCPUs (AMD EPYC).", "starting structures, relaxed by the learned potential PET-MAD-S 1.6 (120 atoms): 82 s on 4 vCPUs (AMD EPYC).", "relaxation with r²SCAN+rVV10 in our DFT code (120 atoms): 46 s on 16 vCPUs (AMD EPYC).", "r²SCAN+rVV10 relaxations in our DFT code, with searches for lower electronic states, 6 runs (120 to 121 atoms): 256 to 1,577 s each on 16 vCPUs (AMD EPYC, AMD EPYC 9755, Intel Xeon).", "a search for resting places and paths, by the learned potential PET-MAD-S 1.6 (121 atoms): 1,974 s on 8 vCPUs (AMD EPYC).", "r²SCAN+rVV10 climbing elastic band in our DFT code, with a search for lower electronic states at its top, 2 runs (121 atoms): 5,156 to 10,271 s each on 16 vCPUs (AMD EPYC, Intel Xeon).", "single points in our DFT code, with searches for lower electronic states, by r²SCAN+rVV10, rev-vdW-DF2, RPBE, 4 runs (1 to 121 atoms): 79 to 3,480 s each on 16 vCPUs (AMD EPYC, AMD EPYC 9755, Intel Xeon).", "HSE06+rVV10 single point in our DFT code, started from r²SCAN+rVV10's, with searches for lower electronic states, 2 runs (121 atoms): 138 to 246 s each on one H100.", "single points in our DFT code, with searches for lower electronic states, by r²SCAN+rVV10 (120 atoms): 1,789 s on 16 vCPUs (AMD EPYC 9755).", "HSE06+rVV10 single point in our DFT code, started from r²SCAN+rVV10's, with searches for lower electronic states, 2 runs (1 to 120 atoms): 13 to 126 s each on one H200.", "r²SCAN+rVV10 relaxation of the solid metal in our DFT code (1 atoms): 110 s on 8 vCPUs (AMD EPYC)."]}